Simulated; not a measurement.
{"formula": "Ca3PI3", "space_group": "I4_132", "property": "Bader charges", "method": {"name": "r²SCAN+rVV10, with Bader's analysis of the density", "program": "our DFT code", "known_error": "In our tests on over 100 crystals, our DFT code's and VASP's mean charges of an element differed by 0.01 e in the median, and by about 0.3 e at most, in perchlorates, where our DFT code's match a calculation with all the electrons."}, "notes": ["A Bader charge is not an oxidation state: in a salt it's usually smaller, and in an alloy it also counts how the atoms share the space.", "Our own script averages the atoms' charges, and gives any maximum of the density on a bond between two like atoms of a non-metal or metalloid to those atoms.", "The values leave out spin–orbit coupling.", "The remaining notes are on the crystal's structure and ground state.", "The gap in r²SCAN+rVV10 is typically 20 to 30% too narrow, by our tests."], "values": {"mean_charges_e": {"Ca": 1.48, "P": -2.06, "I": -0.79}, "mean_basin_volumes_Å3": {"Ca": 14.5, "P": 40.3, "I": 48.8}}, "structure": {"cell": {"a": 12.262}, "sites": [["Ca", "24g", 0.125, 0.1083, 0.3583], ["P", "8a", 0.125, 0.125, 0.125], ["I", "24h", 0.125, 0.3803, 0.8697]], "relaxed_in": "r²SCAN+rVV10", "starting_structure": "a measured one from the Crystallography Open Database"}, "ground_state": {"method": "r²SCAN+rVV10", "program": "our DFT code", "energy_above_hull_meV_per_atom": 0, "magnetic_order": "none"}, "run_times": {"this_property": ["Our DFT code, r²SCAN+rVV10 single point with Bader charges (28 atoms, 4×4×4 k-mesh): 25 s on 16 vCPUs (AMD EPYC)."]}}